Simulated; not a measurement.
{"formula": "Nb2VSe4", "space_group": "C2/m", "property": "altermagnetism and spin splitting", "method": {"name": "r²SCAN", "program": "dft", "known_error": "Its classing of a given order agreed with a second analysis for all 137 antiferromagnets in our tests, so it is as sure as the calculated order and structure."}, "notes": ["The remaining notes are on the crystal's structure and ground state.", "Without a U, r²SCAN can turn an insulating sulfide or selenide with moments into a metal, as r²SCAN did GaV₄S₈ in our tests, though most such metals had no gap in HSE06 either.", "r²SCAN can give a metal moments that are too large, or that the real one lacks, and can choose the wrong order."], "caution": "The crystal's structure or ground state is in some doubt; see the notes after the results.", "values": {"is_altermagnet": false, "largest_spin_moment_within_a_sphere_μB": 2.12}, "structure": {"cell": {"a": 13.823, "b": 3.533, "c": 6.338, "beta": 115.88}, "sites": [["Nb", "4i", 0.2563, 0, 0.321], ["V", "2a", 0, 0, 0], ["Se", "4i", 0.1024, 0, 0.447], ["Se", "4i", 0.3632, 0, 0.0221]], "relaxed_in": "r²SCAN", "starting_structure": "a calculated one from the Materials Project"}, "ground_state": {"method": "r²SCAN", "program": "dft", "energy_above_hull_meV_per_atom": 16, "magnetic_order": "antiferromagnetic"}, "notes_on_the_results": {"notes": ["In the calculated order, spins are opposed in all of the V–V pairs at 3.53 Å. The real crystal's pattern can be another.", "It isn't an altermagnet, since a translation takes one spin's atoms to the other's, which makes the two spins' bands the same at every k-point. None of the orders that were searched is one.", "The remaining notes are on the crystal's structure and ground state.", "In its magnetic order, a distortion shifts atoms by up to 0.01 Å, which is averaged out in the structure that is given."]}}